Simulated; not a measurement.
{"material": "Mo₃Si on In₂AsP(001)", "family": "semiconductors under one contact", "design": {"semiconductor": "In2AsP", "face": "(001)", "contact": "Mo3Si"}, "name": "Mo₃Si on In₂AsP(001)", "semiconductor": "In2AsP", "semiconductor_face": "(001)", "contact": "Mo3Si", "contact_structure": "A15", "contact_space_group": "Pm-3n", "spin": "none, so any magnetic order is left out", "terminating_element": null, "segregated_element": null, "method": "Periodic cells of alternating semiconductor and contact, each with two interfaces and its own orientation of the contact, which takes the strain. The learned potential PET-MAD chose each cell's endings and arrangement. Our DFT code then relaxed all but the semiconductor's middle in r²SCAN (PAW, 480 eV). A barrier joins r²SCAN's Fermi level to the bulk's HSE06 band edges through the electrostatic potential in that middle, with spin–orbit coupling in the valence edge. It and the interface energy are means of the cell's two interfaces. The interface energy is against the bulk semiconductor and the strained contact, whose strain energy is the learned potential's, at the chemical potentials given, which are in the middle of any range that is left free, and against the pure element for any added atoms. That with no reservoir has each cell at the potentials that favour it least, of those that the two crystals allow with the difference between the two mixed elements held as given. A relaxation has settled once its forces are under 0.12 eV/Å and the next step promises under 0.03 eV, or once they are under 0.35 eV/Å and two steps have gained under 0.03 eV.", "check_against_measurements": {"summary": "The calculated electron barriers were compared with 84 published values, for cleanly laid metals and a few silicides on 16 semiconductors, and their difference between two semiconductors under one contact was 0.42 eV off (root mean square), or 0.38 eV without two partly finished cases. Diamond, SiC, GaN and ZnO were then set aside, as their barriers had been 0.6 to 1.2 eV off in separate checks of changing the contact, and on the other eleven it was 0.30 eV off, against 0.58 eV for predicting none, with barriers that were 0.16 eV too low on average, and nearly 0.4 eV on ZnS, ZnTe and CdTe. The difference between two contacts on one III–V crystal was worse than predicting none, and so was that between two nitrides or other such compounds on Si or Ge. On Ge, counting a later comparison, six of the seven contacts that were calculated under 0.35 eV measure 0.49 to 0.60. The ordered alloys, InAs, GaSb, AlSb, AlP, BP, BAs, BeTe, CdSe, the polar faces of CdS, compound contacts on any of these but Si and Ge, hole barriers, interface energies and the effect of changing the face are unchecked.", "properties": {"electron barrier": {"bar": "missed, with an error in a change of 0.42 eV, against a bar of 0.40 and 1.50 for predicting no change, once two partly finished cases are counted", "least_change_taken_as_resolved": "0.45 eV"}}, "failed": {"a barrier's change between two contacts on one III–V crystal": "an error in a change of 0.22 eV, against a bar of 0.40 and 0.17 for predicting no change", "a barrier's change between two nitrides or other such compounds on Si or Ge": "an error in a change of 0.36 eV, against a bar of 0.40 and 0.26 for predicting no change"}}, "notes": ["arsenic's chemical potential is against its layers as r²SCAN relaxed them, which lie much further apart than in grey arsenic", "every interface is clean and at 0 K; the search lets the outer 3 to 4 Å of each crystal mix, which for a reactive metal can take up most or all of the contact, as that may be only 11 Å thick", "the search is short and can miss the lowest arrangement, and the barriers have no image lowering or band bending", "the k-mesh is shifted to leave out the zone's centre, so states at a band's very edge aren't sampled; a negative barrier means that the Fermi level lies in the band, and its size is rough", "VASP supplied the band edges' small steps from the k-mesh to the true extrema, and the spin–orbit shift", "the two mixed elements' chemical potentials differ as the energies of formation of InAs and InP do, or as nearly as the contact allows", "In₂AsP is an ordered crystal, which stands for the alloy with equal parts"], "caution": "Some of these results are doubtful; see the notes after them.", "electron_barrier_eV": -0.05, "hole_barrier_eV": 0.81, "hse06_band_gap_eV": 0.75, "interface_energy_J_per_m2": 1.28, "interface_energy_with_no_reservoir_J_per_m2": 1.7, "values_are": "means over the cells", "cells_without_a_result": 0, "barrier_standard_error_eV": 0.1, "barrier_standard_error_is": "from the 0.14 eV by which such a contact's cells usually scatter", "chemical_potentials_against_the_elements_eV": {"In": -0.37, "As": -0.39, "P": -0.37, "Mo": -0.22, "Si": -0.66}, "cells": [{"contact_face": "(110)", "contact_strains_percent": [6.5, 0.4], "area_angstrom2": 108.3, "formula": "As30In54Mo71P33Si18", "electron_barrier_eV": -0.09, "hole_barrier_eV": 0.84, "interface_energy_J_per_m2": 1.09, "rough_electron_barriers_at_the_semiconductors_upper_and_lower_faces_from_the_field_in_its_middle_eV": [-0.22, 0.04], "k_mesh": [4, 2, 1], "largest_force_eV_per_angstrom": 0.059, "relaxation_settled": true, "thickest_mixed_layer_angstrom": 0.4, "contact_atoms": 89, "contact_atoms_over_3.6_angstrom_from_the_semiconductors": 53, "structure_from_the_learned_potential": {"lattice_angstrom": [[0.0, 8.496, 0.0], [-12.742, 0.0, 0.0], [4.435, 1.643, 41.339]], "species": ["Si", "Si", "Si", "Si", "Si", "Si", "Mo", "Mo", "Mo", "Mo", "Mo", "Mo", "Mo", "Mo", "Mo", "Mo", "Mo", "Mo", "Mo", "Mo", "Mo", "Mo", "Mo", "Mo", "P", "P", "P", "P", "P", "P", "P", "P", "In", "In", "In", "In", "In", "In", "As", "As", "As", "As", "As", "As", "In", "In", "In", "In", "In", "In", "P", "P", "P", "P", "P", "P", "In", "In", "In", "In", "In", "In", "As", "As", "As", "As", "As", "As", "In", "In", "In", "In", "In", "In", "P", "P", "P", "P", "P", "P", "In", "In", "In", "In", "In", "In", "As", "As", "As", "As", "As", "As", "In", "In", "In", "In", "In", "In", "P", "P", "P", "P", "P", "P", "In", "In", "In", "In", "In", "In", "As", "As", "As", "As", "As", "As", "In", "In", "In", "In", "In", "In", "P", "P", "P", "P", "P", "P", "In", "In", "In", "In", "In", "In", "As", "As", "As", "As", "As", "As", "Mo", "Mo", "Mo", "Mo", "Mo", "P", "Mo", "Mo", "Mo", "Mo", "Mo", "Mo", "Mo", "Mo", "Mo", "Mo", "Mo", "Mo", "Si", "Si", "Si", "Si", "Si", "Si", "Mo", "Mo", "Mo", "Mo", "Mo", "Mo", "Mo", "Mo", "Mo", "Mo", "Mo", "Mo", "Mo", "Mo", "Mo", "Mo", "Mo", "Mo", "Si", "Si", "Si", "Si", "Si", "Si", "Mo", "Mo", "Mo", "Mo", "Mo", "Mo", "Mo", "Mo", "Mo", "Mo", "Mo", "Mo", "Mo", "Mo", "Mo", "Mo", "Mo", "Mo"], "cartesian_positions_angstrom": [[-0.08, 3.04, -17.411], [-4.304, 0.205, -17.425], [-8.578, 5.836, -17.394], [-4.329, 4.433, -17.382], [-0.089, 7.257, -17.374], [-8.577, 1.604, -17.368], [-11.25, 5.219, -16.616], [-7.063, 8.028, -16.621], [-2.782, 2.411, -16.574], [-10.114, 7.858, -16.59], [-1.607, 5.094, -16.558], [-5.832, 2.225, -16.54], [-4.368, 6.574, -15.821], [-10.732, 2.316, -15.79], [-6.467, 5.154, -15.794], [-0.11, 0.911, -15.764], [-2.194, 7.964, -15.735], [-8.558, 3.687, -15.658], [-4.588, 0.706, -14.827], [-8.394, 0.82, -14.816], [-0.434, 3.585, -14.77], [-3.929, 3.941, -14.754], [-12.284, 6.788, -14.745], [-8.88, 6.346, -14.74], [-6.461, 7.333, -14.413], [-10.761, 4.496, -14.395], [-10.752, 0.203, -14.406], [-2.191, 1.698, -14.344], [-6.136, 3.082, -14.315], [-1.654, 5.754, -14.223], [-3.626, 6.21, -13.496], [-7.999, 2.679, -13.336], [-8.509, 8.14, -12.152], [-12.674, 7.85, -12.155], [-8.62, 4.926, -12.122], [-4.247, 0.143, -12.086], [-0.092, 3.992, -12.053], [-4.276, 4.069, -11.937], [-2.048, 8.496, -10.593], [-10.628, 8.49, -10.563], [-10.671, 4.29, -10.533], [-6.4, 8.483, -10.529], [-6.465, 4.334, -10.522], [-2.143, 4.233, -10.406], [-10.629, 6.404, -8.947], [-10.609, 2.132, -8.987], [-6.352, 6.406, -8.93], [-6.4, 2.154, -8.994], [-2.131, 6.421, -8.945], [-2.106, 2.075, -8.934], [-8.495, 6.372, -7.501], [-8.495, 2.124, -7.501], [-4.247, 6.372, -7.501], [-4.247, 2.124, -7.501], [0.0, 6.372, -7.501], [0.0, 2.124, -7.501], [-8.495, 8.496, -6.048], [-8.495, 4.248, -6.048], [-4.247, 8.496, -6.048], [-4.247, 4.248, -6.048], [0.0, 0.0, -6.048], [0.0, 4.248, -6.048], [-10.618, 8.496, -4.501], [-10.618, 4.248, -4.501], [-6.371, 8.496, -4.501], [-6.371, 4.248, -4.501], [-2.124, 8.496, -4.501], [-2.124, 4.248, -4.501], [-10.618, 6.372, -2.952], [-10.618, 2.124, -2.952], [-6.371, 6.372, -2.952], [-6.371, 2.124, -2.952], [-2.124, 6.372, -2.952], [-2.124, 2.124, -2.952], [-8.495, 6.372, -1.5], [-8.495, 2.124, -1.5], [-4.247, 6.372, -1.5], [-4.247, 2.124, -1.5], [0.0, 6.372, -1.5], [0.0, 2.124, -1.5], [-8.495, 8.496, -0.047], [-8.495, 4.248, -0.047], [-4.247, 8.496, -0.047], [-4.247, 4.248, -0.047], [0.0, 0.0, -0.047], [0.0, 4.248, -0.047], [-10.618, 8.496, 1.5], [-10.618, 4.248, 1.5], [-6.371, 8.496, 1.5], [-6.371, 4.248, 1.5], [-2.124, 8.496, 1.5], [-2.124, 4.248, 1.5], [-10.618, 6.372, 3.048], [-10.618, 2.124, 3.048], [-6.371, 6.372, 3.048], [-6.371, 2.124, 3.048], [-2.124, 6.372, 3.048], [-2.124, 2.124, 3.048], [-8.495, 6.372, 4.501], [-8.495, 2.124, 4.501], [-4.247, 6.372, 4.501], [-4.247, 2.124, 4.501], [0.0, 6.372, 4.501], [0.0, 2.124, 4.501], [-8.495, 8.496, 5.954], [-8.495, 4.248, 5.954], [-4.247, 8.496, 5.954], [-4.247, 4.248, 5.954], [0.0, 0.0, 5.954], [0.0, 4.248, 5.954], [-10.618, 8.496, 7.501], [-10.618, 4.248, 7.501], [-6.371, 8.496, 7.501], [-6.371, 4.248, 7.501], [-2.124, 8.496, 7.501], [-2.124, 4.248, 7.501], [-10.644, 6.374, 9.081], [-10.692, 2.139, 9.026], [-6.375, 6.381, 9.007], [-6.339, 2.112, 8.996], [-2.085, 6.366, 9.077], [-2.114, 2.116, 9.055], [-8.503, 2.2, 10.346], [-4.263, 6.353, 10.455], [-4.249, 1.994, 10.5], [-8.477, 6.458, 10.505], [-0.021, 2.139, 10.579], [-12.73, 6.307, 10.676], [-4.509, 4.2, 11.815], [-8.304, 4.262, 11.872], [-8.402, 0.162, 11.908], [-12.593, 8.472, 12.059], [-4.376, 8.432, 12.111], [-0.049, 4.162, 12.283], [-2.43, 4.641, 13.765], [-10.42, 3.263, 13.813], [-10.285, 7.608, 13.814], [-6.311, 1.854, 13.88], [-2.088, 0.477, 13.858], [-6.314, 6.056, 13.923], [-4.721, 3.798, 14.574], [-3.882, 7.014, 14.579], [-12.226, 1.34, 14.582], [-7.967, 4.093, 14.611], [-8.646, 0.95, 14.615], [-0.01, 6.433, 14.989], [-12.624, 3.955, 15.479], [-2.038, 2.567, 15.483], [-10.467, 5.408, 15.527], [-4.176, 1.147, 15.538], [-8.353, 6.787, 15.586], [-6.265, 8.214, 15.592], [-1.41, 8.083, 16.148], [-11.118, 8.274, 16.214], [-2.614, 5.428, 16.233], [-9.936, 2.49, 16.265], [-5.697, 5.31, 16.332], [-6.856, 2.602, 16.345], [-12.674, 1.814, 17.102], [-4.105, 7.488, 17.13], [-4.116, 3.262, 17.129], [-8.411, 0.429, 17.164], [-8.411, 4.652, 17.17], [-12.634, 6.053, 17.275], [-9.988, 6.801, 17.995], [-5.723, 1.123, 18.003], [-1.493, 3.968, 17.958], [-6.796, 6.783, 18.02], [-2.524, 1.089, 17.932], [-11.044, 3.928, 17.977], [-4.129, 5.358, 18.822], [-12.636, 8.204, 18.822], [-8.394, 2.536, 18.85], [-6.264, 3.947, 18.865], [-2.019, 6.778, 18.821], [-10.52, 1.117, 18.821], [-8.947, 5.377, 19.69], [-4.668, 8.191, 19.681], [-0.434, 2.54, 19.658], [-7.852, 8.203, 19.698], [-3.578, 2.52, 19.664], [-12.078, 5.345, 19.706], [-6.268, 1.832, 20.543], [-2.018, 4.662, 20.53], [-10.522, 7.505, 20.541], [-6.253, 6.066, 20.547], [-2.015, 0.411, 20.506], [-10.508, 3.236, 20.544], [-7.851, 3.954, 21.398], [-3.592, 6.769, 21.391], [-12.104, 1.12, 21.378], [-4.664, 3.93, 21.387], [-0.438, 6.783, 21.381], [-8.938, 1.124, 21.402], [-2.018, 2.534, 22.205], [-10.518, 5.378, 22.223], [-6.26, 8.193, 22.2], [-4.142, 1.11, 22.214], [-12.642, 3.954, 22.229], [-8.39, 6.786, 22.23], [-6.798, 2.517, 23.095], [-2.554, 5.347, 23.108], [-11.051, 8.203, 23.097], [-5.736, 5.352, 23.084], [-1.517, 8.204, 23.047], [-9.978, 2.547, 23.116]]}, "structure_relaxed_in_r2scan": {"lattice_angstrom": [[0.0, 8.496, 0.0], [-12.742, 0.0, 0.0], [4.435, 1.652, 41.336]], "species": ["Si", "Si", "Si", "Si", "Si", "Si", "Mo", "Mo", "Mo", "Mo", "Mo", "Mo", "Mo", "Mo", "Mo", "Mo", "Mo", "Mo", "Mo", "Mo", "Mo", "Mo", "Mo", "Mo", "P", "P", "P", "P", "P", "P", "P", "P", "In", "In", "In", "In", "In", "In", "As", "As", "As", "As", "As", "As", "In", "In", "In", "In", "In", "In", "P", "P", "P", "P", "P", "P", "In", "In", "In", "In", "In", "In", "As", "As", "As", "As", "As", "As", "In", "In", "In", "In", "In", "In", "P", "P", "P", "P", "P", "P", "In", "In", "In", "In", "In", "In", "As", "As", "As", "As", "As", "As", "In", "In", "In", "In", "In", "In", "P", "P", "P", "P", "P", "P", "In", "In", "In", "In", "In", "In", "As", "As", "As", "As", "As", "As", "In", "In", "In", "In", "In", "In", "P", "P", "P", "P", "P", "P", "In", "In", "In", "In", "In", "In", "As", "As", "As", "As", "As", "As", "Mo", "Mo", "Mo", "Mo", "Mo", "P", "Mo", "Mo", "Mo", "Mo", "Mo", "Mo", "Mo", "Mo", "Mo", "Mo", "Mo", "Mo", "Si", "Si", "Si", "Si", "Si", "Si", "Mo", "Mo", "Mo", "Mo", "Mo", "Mo", "Mo", "Mo", "Mo", "Mo", "Mo", "Mo", "Mo", "Mo", "Mo", "Mo", "Mo", "Mo", "Si", "Si", "Si", "Si", "Si", "Si", "Mo", "Mo", "Mo", "Mo", "Mo", "Mo", "Mo", "Mo", "Mo", "Mo", "Mo", "Mo", "Mo", "Mo", "Mo", "Mo", "Mo", "Mo"], "cartesian_positions_angstrom": [[-0.114, 3.074, -17.418], [-4.309, 0.229, -17.45], [-8.586, 5.859, -17.42], [-4.318, 4.407, -17.398], [-0.052, 7.239, -17.408], [-8.597, 1.586, -17.383], [-11.217, 5.205, -16.597], [-7.049, 8.018, -16.633], [-2.772, 2.401, -16.559], [-10.107, 7.884, -16.562], [-1.608, 5.121, -16.553], [-5.855, 2.23, -16.553], [-4.371, 6.593, -15.86], [-10.747, 2.329, -15.834], [-6.472, 5.144, -15.838], [-0.123, 0.909, -15.802], [-2.207, 7.975, -15.774], [-8.559, 3.688, -15.72], [-4.639, 0.715, -14.843], [-8.332, 0.823, -14.814], [-0.398, 3.52, -14.745], [-3.957, 3.914, -14.76], [-12.319, 6.835, -14.765], [-8.949, 6.335, -14.762], [-6.502, 7.314, -14.398], [-10.718, 4.511, -14.375], [-10.742, 0.241, -14.399], [-2.211, 1.67, -14.333], [-6.14, 3.053, -14.308], [-1.587, 5.666, -14.193], [-3.579, 6.184, -13.568], [-8.056, 2.741, -13.384], [-8.493, 8.175, -12.187], [-12.635, 7.81, -12.129], [-8.614, 4.988, -12.086], [-4.25, 0.057, -12.115], [-0.079, 3.909, -12.031], [-4.272, 4.092, -11.959], [-2.043, 8.484, -10.615], [-10.597, 8.494, -10.548], [-10.666, 4.283, -10.518], [-6.392, 8.484, -10.535], [-6.458, 4.333, -10.526], [-2.146, 4.228, -10.414], [-10.631, 6.398, -8.947], [-10.606, 2.137, -8.98], [-6.348, 6.405, -8.937], [-6.399, 2.152, -9.002], [-2.13, 6.422, -8.956], [-2.11, 2.063, -8.945], [-8.495, 6.372, -7.501], [-8.495, 2.124, -7.501], [-4.247, 6.372, -7.501], [-4.247, 2.124, -7.501], [0.0, 6.372, -7.501], [0.0, 2.124, -7.501], [-8.495, 8.496, -6.048], [-8.495, 4.248, -6.048], [-4.247, 8.496, -6.048], [-4.247, 4.248, -6.048], [0.0, 0.0, -6.048], [0.0, 4.248, -6.048], [-10.618, 8.496, -4.501], [-10.618, 4.248, -4.501], [-6.371, 8.496, -4.501], [-6.371, 4.248, -4.501], [-2.124, 8.496, -4.501], [-2.124, 4.248, -4.501], [-10.618, 6.372, -2.952], [-10.618, 2.124, -2.952], [-6.371, 6.372, -2.952], [-6.371, 2.124, -2.952], [-2.124, 6.372, -2.952], [-2.124, 2.124, -2.952], [-8.495, 6.372, -1.5], [-8.495, 2.124, -1.5], [-4.247, 6.372, -1.5], [-4.247, 2.124, -1.5], [0.0, 6.372, -1.5], [0.0, 2.124, -1.5], [-8.495, 8.496, -0.047], [-8.495, 4.248, -0.047], [-4.247, 8.496, -0.047], [-4.247, 4.248, -0.047], [0.0, 0.0, -0.047], [0.0, 4.248, -0.047], [-10.618, 8.496, 1.5], [-10.618, 4.248, 1.5], [-6.371, 8.496, 1.5], [-6.371, 4.248, 1.5], [-2.124, 8.496, 1.5], [-2.124, 4.248, 1.5], [-10.618, 6.372, 3.048], [-10.618, 2.124, 3.048], [-6.371, 6.372, 3.048], [-6.371, 2.124, 3.048], [-2.124, 6.372, 3.048], [-2.124, 2.124, 3.048], [-8.495, 6.372, 4.501], [-8.495, 2.124, 4.501], [-4.247, 6.372, 4.501], [-4.247, 2.124, 4.501], [0.0, 6.372, 4.501], [0.0, 2.124, 4.501], [-8.495, 8.496, 5.954], [-8.495, 4.248, 5.954], [-4.247, 8.496, 5.954], [-4.247, 4.248, 5.954], [0.0, 0.0, 5.954], [0.0, 4.248, 5.954], [-10.618, 8.496, 7.501], [-10.618, 4.248, 7.501], [-6.371, 8.496, 7.501], [-6.371, 4.248, 7.501], [-2.124, 8.496, 7.501], [-2.124, 4.248, 7.501], [-10.649, 6.373, 9.094], [-10.701, 2.14, 9.036], [-6.382, 6.376, 9.022], [-6.34, 2.11, 9.014], [-2.05, 6.36, 9.078], [-2.111, 2.118, 9.057], [-8.512, 2.187, 10.368], [-4.24, 6.288, 10.42], [-4.242, 1.971, 10.51], [-8.482, 6.448, 10.524], [-0.031, 2.16, 10.585], [-12.722, 6.325, 10.701], [-4.438, 4.163, 11.857], [-8.349, 4.253, 11.905], [-8.441, 0.145, 11.94], [-12.61, 8.513, 12.082], [-4.282, 8.346, 12.047], [-0.06, 4.166, 12.31], [-2.407, 4.593, 13.776], [-10.436, 3.264, 13.841], [-10.336, 7.583, 13.865], [-6.312, 1.88, 13.909], [-2.076, 0.548, 13.88], [-6.324, 6.055, 13.942], [-4.716, 3.811, 14.613], [-3.946, 7.152, 14.6], [-12.231, 1.327, 14.625], [-7.978, 4.122, 14.643], [-8.659, 0.918, 14.648], [-0.13, 6.371, 14.98], [-12.607, 3.933, 15.503], [-2.029, 2.567, 15.526], [-10.465, 5.417, 15.576], [-4.181, 1.141, 15.587], [-8.359, 6.816, 15.622], [-6.263, 8.218, 15.626], [-1.434, 8.114, 16.158], [-11.139, 8.278, 16.247], [-2.567, 5.446, 16.202], [-9.914, 2.495, 16.27], [-5.704, 5.334, 16.348], [-6.853, 2.61, 16.352], [-12.67, 1.826, 17.152], [-4.081, 7.473, 17.178], [-4.131, 3.299, 17.147], [-8.424, 0.473, 17.198], [-8.402, 4.647, 17.195], [-12.626, 6.083, 17.283], [-9.996, 6.831, 18.008], [-5.716, 1.147, 18.028], [-1.505, 4.003, 17.979], [-6.815, 6.789, 18.035], [-2.503, 1.089, 17.951], [-11.038, 3.925, 17.996], [-4.132, 5.372, 18.847], [-12.636, 8.218, 18.841], [-8.399, 2.558, 18.878], [-6.26, 3.96, 18.891], [-2.015, 6.787, 18.859], [-10.52, 1.132, 18.853], [-8.95, 5.388, 19.694], [-4.67, 8.206, 19.692], [-0.436, 2.551, 19.676], [-7.848, 8.213, 19.702], [-3.581, 2.554, 19.659], [-12.072, 5.36, 19.704], [-6.274, 1.85, 20.548], [-2.016, 4.667, 20.532], [-10.523, 7.515, 20.546], [-6.258, 6.077, 20.537], [-2.021, 0.435, 20.508], [-10.513, 3.252, 20.55], [-7.847, 3.972, 21.408], [-3.596, 6.775, 21.388], [-12.103, 1.13, 21.384], [-4.659, 3.944, 21.385], [-0.446, 6.793, 21.376], [-8.942, 1.134, 21.399], [-2.023, 2.546, 22.207], [-10.526, 5.392, 22.205], [-6.256, 8.212, 22.184], [-4.14, 1.132, 22.194], [-12.648, 3.966, 22.208], [-8.391, 6.795, 22.214], [-6.789, 2.534, 23.081], [-2.559, 5.343, 23.083], [-11.048, 8.201, 23.092], [-5.745, 5.394, 23.054], [-1.505, 8.209, 23.037], [-9.975, 2.557, 23.096]]}}, {"contact_face": "(100)", "contact_strains_percent": [-2.8, -2.8], "area_angstrom2": 90.2, "formula": "As25In45Mo66P26Si20", "electron_barrier_eV": -0.02, "hole_barrier_eV": 0.77, "interface_energy_J_per_m2": 1.47, "k_mesh": [4, 4, 1], "largest_force_eV_per_angstrom": 0.059, "relaxation_settled": true, "thickest_mixed_layer_angstrom": 0.3, "contact_atoms": 86, "contact_atoms_over_3.6_angstrom_from_the_semiconductors": 54, "structure_from_the_learned_potential": {"lattice_angstrom": [[-8.495, 4.248, 0.0], [-4.247, -8.496, 0.0], [-5.038, -2.517, 41.815]], "species": ["Mo", "Mo", "Mo", "Mo", "Si", "Mo", "Mo", "Mo", "Mo", "Mo", "Mo", "Mo", "Si", "Mo", "Si", "Si", "Mo", "Mo", "Mo", "Mo", "P", "P", "P", "P", "P", "Mo", "Mo", "In", "In", "In", "In", "In", "As", "As", "As", "As", "As", "In", "In", "In", "In", "In", "P", "P", "P", "P", "P", "In", "In", "In", "In", "In", "As", "As", "As", "As", "As", "In", "In", "In", "In", "In", "P", "P", "P", "P", "P", "In", "In", "In", "In", "In", "As", "As", "As", "As", "As", "In", "In", "In", "In", "In", "P", "P", "P", "P", "P", "In", "In", "In", "In", "In", "As", "As", "As", "As", "As", "In", "In", "In", "In", "In", "P", "P", "P", "P", "P", "In", "In", "In", "In", "In", "As", "As", "As", "As", "As", "P", "Mo", "Mo", "Mo", "Mo", "Si", "Si", "Mo", "Si", "Mo", "Mo", "Mo", "Mo", "Mo", "Si", "Mo", "Mo", "Mo", "Mo", "Mo", "Mo", "Si", "Si", "Si", "Si", "Mo", "Mo", "Mo", "Mo", "Mo", "Mo", "Mo", "Mo", "Mo", "Mo", "Mo", "Mo", "Mo", "Mo", "Mo", "Mo", "Si", "Si", "Si", "Si", "Mo", "Mo", "Mo", "Mo", "Mo", "Mo", "Mo", "Mo", "Si", "Si", "Si", "Si", "Mo", "Mo", "Mo", "Mo", "Mo", "Mo", "Mo", "Mo"], "cartesian_positions_angstrom": [[-4.51, -0.168, -16.948], [-6.63, -4.404, -16.924], [-10.875, -2.289, -16.899], [-8.749, 1.963, -16.885], [-7.647, -6.571, -15.844], [-2.961, -2.302, -15.817], [-6.095, 1.986, -15.805], [-4.011, -4.398, -15.805], [-8.214, -2.264, -15.801], [-7.164, -0.17, -15.789], [-9.29, -4.403, -15.764], [-5.035, -6.577, -15.761], [-5.595, -2.267, -15.763], [-1.828, -0.168, -15.747], [-11.936, -4.418, -15.636], [-9.829, -0.16, -15.639], [-6.724, -4.483, -14.409], [-4.511, -0.06, -14.368], [-10.934, -2.266, -14.358], [-8.808, 1.921, -14.32], [-8.366, -6.176, -13.593], [-2.541, -1.429, -13.564], [-6.644, 1.035, -13.541], [-4.533, -5.336, -13.54], [-8.716, -2.94, -13.475], [-10.515, -4.979, -13.397], [-2.497, -3.893, -13.301], [-5.133, -2.618, -12.894], [-4.612, -8.152, -12.837], [-8.513, -0.447, -12.192], [-4.282, 0.12, -11.563], [-8.338, -4.435, -11.299], [-2.389, -4.194, -10.761], [-10.842, -4.386, -10.646], [-1.905, 0.12, -10.518], [-5.934, -4.218, -10.485], [-6.567, -0.091, -10.327], [-6.406, 2.122, -8.918], [-10.652, -2.11, -9.101], [-6.341, -6.321, -8.901], [-6.374, -2.229, -8.851], [-2.092, -2.137, -9.038], [-8.495, -6.372, -7.501], [-8.495, -2.124, -7.501], [-4.247, -6.372, -7.501], [-4.247, -2.124, -7.501], [-8.495, 2.124, -7.501], [-8.495, -4.248, -6.048], [-8.495, 0.0, -6.048], [-4.247, -4.248, -6.048], [-4.247, 0.0, -6.048], [0.0, 0.0, -6.048], [-10.618, -4.248, -4.501], [-10.618, 0.0, -4.501], [-6.371, -4.248, -4.501], [-6.371, 0.0, -4.501], [-2.124, 0.0, -4.501], [-6.371, 2.124, -2.952], [-10.618, -2.124, -2.952], [-6.371, -6.372, -2.952], [-6.371, -2.124, -2.952], [-2.124, -2.124, -2.952], [-8.495, -6.372, -1.5], [-8.495, -2.124, -1.5], [-4.247, -6.372, -1.5], [-4.247, -2.124, -1.5], [-8.495, 2.124, -1.5], [-8.495, -4.248, -0.047], [-8.495, 0.0, -0.047], [-4.247, -4.248, -0.047], [-4.247, 0.0, -0.047], [0.0, 0.0, -0.047], [-10.618, -4.248, 1.5], [-10.618, 0.0, 1.5], [-6.371, -4.248, 1.5], [-6.371, 0.0, 1.5], [-2.124, 0.0, 1.5], [-6.371, 2.124, 3.048], [-10.618, -2.124, 3.048], [-6.371, -6.372, 3.048], [-6.371, -2.124, 3.048], [-2.124, -2.124, 3.048], [-8.495, -6.372, 4.501], [-8.495, -2.124, 4.501], [-4.247, -6.372, 4.501], [-4.247, -2.124, 4.501], [-8.495, 2.124, 4.501], [-8.495, -4.248, 5.954], [-8.495, 0.0, 5.954], [-4.247, -4.248, 5.954], [-4.247, 0.0, 5.954], [0.0, 0.0, 5.954], [-10.618, -4.248, 7.501], [-10.618, 0.0, 7.501], [-6.371, -4.248, 7.501], [-6.371, 0.0, 7.501], [-2.124, 0.0, 7.501], [-6.426, 2.097, 9.065], [-10.569, -2.091, 9.05], [-6.337, -6.367, 8.976], [-6.414, -2.108, 9.09], [-2.139, -2.148, 9.04], [-4.249, -6.244, 10.419], [-4.174, 1.977, 10.434], [-8.561, 2.045, 10.534], [-4.257, -2.185, 10.552], [-8.516, -2.022, 10.637], [-8.712, -4.353, 11.718], [-12.679, -4.165, 11.73], [-3.677, -0.094, 11.939], [-4.538, -4.253, 12.095], [-8.501, 0.088, 12.435], [-10.716, -4.721, 13.377], [-11.175, -1.119, 13.848], [-7.288, -3.782, 13.932], [-5.376, 0.414, 13.954], [-5.42, -7.344, 14.001], [-1.185, -1.872, 14.077], [-7.452, 1.646, 14.706], [-3.05, -0.488, 14.777], [-5.196, -4.899, 14.801], [-9.576, -2.807, 14.841], [-4.22, -2.683, 16.161], [-10.606, -4.811, 16.147], [-0.523, -0.511, 16.17], [-8.454, -0.551, 16.179], [-3.717, -6.93, 16.183], [-6.862, -2.668, 16.206], [-4.758, 1.598, 16.245], [-5.822, -0.589, 16.243], [-7.953, -4.838, 16.264], [-6.41, -6.897, 16.253], [-2.604, -4.785, 16.278], [-1.587, -2.705, 16.291], [-7.424, 1.579, 17.33], [-9.539, -2.678, 17.353], [-3.173, -0.563, 17.368], [-5.274, -4.79, 17.383], [-5.299, 0.513, 18.65], [-7.413, -3.735, 18.65], [-1.037, -1.606, 18.645], [-3.164, -5.865, 18.658], [-9.548, -5.327, 18.666], [-7.422, -1.086, 18.661], [-5.295, -7.448, 18.649], [-3.174, -3.206, 18.69], [-7.422, -6.395, 18.695], [-5.288, -2.15, 18.666], [-11.664, -4.263, 18.631], [-9.534, -0.025, 18.691], [-3.171, -0.555, 19.885], [-5.294, -4.803, 19.894], [-7.418, 1.57, 19.875], [-9.538, -2.678, 19.889], [-4.763, 1.568, 21.132], [-6.884, -2.681, 21.132], [-0.518, -0.551, 21.125], [-2.641, -4.799, 21.141], [-6.355, -6.924, 21.139], [-4.232, -2.677, 21.147], [-10.608, -4.799, 21.113], [-8.479, -0.551, 21.131], [-5.823, -0.558, 21.13], [-7.949, -4.805, 21.135], [-1.58, -2.676, 21.136], [-3.703, -6.925, 21.127], [-3.172, -0.552, 22.375], [-5.296, -4.802, 22.386], [-7.417, 1.569, 22.354], [-9.54, -2.679, 22.367], [-5.298, 0.499, 23.608], [-7.412, -3.734, 23.613], [-1.045, -1.606, 23.596], [-3.177, -5.868, 23.602], [-9.552, -5.336, 23.575], [-7.414, -1.088, 23.572], [-5.3, -7.45, 23.596], [-3.171, -3.202, 23.636], [-7.419, -6.398, 23.618], [-5.291, -2.151, 23.609], [-11.665, -4.271, 23.577], [-9.539, -0.016, 23.598]]}, "structure_relaxed_in_r2scan": {"lattice_angstrom": [[-8.495, 4.248, 0.0], [-4.247, -8.496, 0.0], [-5.072, -2.47, 41.869]], "species": ["Mo", "Mo", "Mo", "Mo", "Si", "Mo", "Mo", "Mo", "Mo", "Mo", "Mo", "Mo", "Si", "Mo", "Si", "Si", "Mo", "Mo", "Mo", "Mo", "P", "P", "P", "P", "P", "Mo", "Mo", "In", "In", "In", "In", "In", "As", "As", "As", "As", "As", "In", "In", "In", "In", "In", "P", "P", "P", "P", "P", "In", "In", "In", "In", "In", "As", "As", "As", "As", "As", "In", "In", "In", "In", "In", "P", "P", "P", "P", "P", "In", "In", "In", "In", "In", "As", "As", "As", "As", "As", "In", "In", "In", "In", "In", "P", "P", "P", "P", "P", "In", "In", "In", "In", "In", "As", "As", "As", "As", "As", "In", "In", "In", "In", "In", "P", "P", "P", "P", "P", "In", "In", "In", "In", "In", "As", "As", "As", "As", "As", "P", "Mo", "Mo", "Mo", "Mo", "Si", "Si", "Mo", "Si", "Mo", "Mo", "Mo", "Mo", "Mo", "Si", "Mo", "Mo", "Mo", "Mo", "Mo", "Mo", "Si", "Si", "Si", "Si", "Mo", "Mo", "Mo", "Mo", "Mo", "Mo", "Mo", "Mo", "Mo", "Mo", "Mo", "Mo", "Mo", "Mo", "Mo", "Mo", "Si", "Si", "Si", "Si", "Mo", "Mo", "Mo", "Mo", "Mo", "Mo", "Mo", "Mo", "Si", "Si", "Si", "Si", "Mo", "Mo", "Mo", "Mo", "Mo", "Mo", "Mo", "Mo"], "cartesian_positions_angstrom": [[-4.492, -0.221, -16.968], [-6.607, -4.45, -16.972], [-10.855, -2.338, -16.947], [-8.736, 1.914, -16.938], [-7.614, -6.623, -15.867], [-2.945, -2.349, -15.812], [-6.06, 1.944, -15.821], [-3.977, -4.449, -15.823], [-8.184, -2.293, -15.808], [-7.146, -0.222, -15.801], [-9.238, -4.449, -15.759], [-5.032, -6.628, -15.78], [-5.577, -2.317, -15.746], [-1.804, -0.202, -15.754], [-11.908, -4.467, -15.669], [-9.815, -0.222, -15.64], [-6.68, -4.522, -14.481], [-4.495, -0.085, -14.388], [-10.924, -2.366, -14.424], [-8.776, 1.857, -14.406], [-8.377, -6.135, -13.642], [-2.548, -1.472, -13.58], [-6.61, 1.03, -13.586], [-4.48, -5.369, -13.558], [-8.662, -2.876, -13.461], [-10.546, -4.933, -13.445], [-2.464, -3.896, -13.317], [-5.119, -2.681, -12.907], [-4.642, -8.18, -12.891], [-8.486, -0.421, -12.196], [-4.349, 0.029, -11.605], [-8.343, -4.348, -11.327], [-2.393, -4.186, -10.762], [-10.854, -4.374, -10.667], [-1.952, 0.125, -10.574], [-5.947, -4.231, -10.474], [-6.606, -0.072, -10.296], [-6.397, 2.15, -8.922], [-10.649, -2.105, -9.109], [-6.345, -6.33, -8.913], [-6.374, -2.234, -8.855], [-2.096, -2.117, -9.058], [-8.495, -6.372, -7.501], [-8.495, -2.124, -7.501], [-4.247, -6.372, -7.501], [-4.247, -2.124, -7.501], [-8.495, 2.124, -7.501], [-8.495, -4.248, -6.048], [-8.495, 0.0, -6.048], [-4.247, -4.248, -6.048], [-4.247, 0.0, -6.048], [0.0, 0.0, -6.048], [-10.618, -4.248, -4.501], [-10.618, 0.0, -4.501], [-6.371, -4.248, -4.501], [-6.371, 0.0, -4.501], [-2.124, 0.0, -4.501], [-6.371, 2.124, -2.952], [-10.618, -2.124, -2.952], [-6.371, -6.372, -2.952], [-6.371, -2.124, -2.952], [-2.124, -2.124, -2.952], [-8.495, -6.372, -1.5], [-8.495, -2.124, -1.5], [-4.247, -6.372, -1.5], [-4.247, -2.124, -1.5], [-8.495, 2.124, -1.5], [-8.495, -4.248, -0.047], [-8.495, 0.0, -0.047], [-4.247, -4.248, -0.047], [-4.247, 0.0, -0.047], [0.0, 0.0, -0.047], [-10.618, -4.248, 1.5], [-10.618, 0.0, 1.5], [-6.371, -4.248, 1.5], [-6.371, 0.0, 1.5], [-2.124, 0.0, 1.5], [-6.371, 2.124, 3.048], [-10.618, -2.124, 3.048], [-6.371, -6.372, 3.048], [-6.371, -2.124, 3.048], [-2.124, -2.124, 3.048], [-8.495, -6.372, 4.501], [-8.495, -2.124, 4.501], [-4.247, -6.372, 4.501], [-4.247, -2.124, 4.501], [-8.495, 2.124, 4.501], [-8.495, -4.248, 5.954], [-8.495, 0.0, 5.954], [-4.247, -4.248, 5.954], [-4.247, 0.0, 5.954], [0.0, 0.0, 5.954], [-10.618, -4.248, 7.501], [-10.618, 0.0, 7.501], [-6.371, -4.248, 7.501], [-6.371, 0.0, 7.501], [-2.124, 0.0, 7.501], [-6.409, 2.094, 9.08], [-10.56, -2.088, 9.055], [-6.321, -6.37, 8.983], [-6.397, -2.105, 9.102], [-2.125, -2.149, 9.054], [-4.237, -6.227, 10.424], [-4.149, 2.006, 10.454], [-8.546, 2.066, 10.543], [-4.236, -2.175, 10.578], [-8.509, -1.997, 10.627], [-8.725, -4.311, 11.723], [-12.636, -4.145, 11.734], [-3.72, -0.067, 11.968], [-4.511, -4.245, 12.132], [-8.546, 0.099, 12.428], [-10.715, -4.747, 13.359], [-11.093, -1.027, 13.814], [-7.297, -3.776, 13.94], [-5.419, 0.411, 13.977], [-5.446, -7.386, 13.926], [-1.248, -1.948, 14.064], [-7.491, 1.629, 14.73], [-3.127, -0.507, 14.83], [-5.243, -4.954, 14.837], [-9.62, -2.841, 14.895], [-4.239, -2.708, 16.108], [-10.64, -4.824, 16.107], [-0.537, -0.52, 16.141], [-8.485, -0.568, 16.158], [-3.728, -6.945, 16.125], [-6.88, -2.663, 16.203], [-4.766, 1.598, 16.225], [-5.871, -0.62, 16.231], [-7.976, -4.874, 16.237], [-6.415, -6.916, 16.228], [-2.622, -4.79, 16.266], [-1.609, -2.724, 16.287], [-7.442, 1.572, 17.334], [-9.546, -2.69, 17.383], [-3.194, -0.57, 17.371], [-5.291, -4.802, 17.384], [-5.316, 0.503, 18.638], [-7.428, -3.75, 18.639], [-1.059, -1.622, 18.642], [-3.182, -5.873, 18.642], [-9.562, -5.337, 18.666], [-7.438, -1.09, 18.678], [-5.307, -7.461, 18.638], [-3.194, -3.216, 18.687], [-7.44, -6.397, 18.694], [-5.302, -2.161, 18.67], [-11.679, -4.273, 18.618], [-9.548, -0.036, 18.693], [-3.183, -0.559, 19.893], [-5.309, -4.816, 19.905], [-7.435, 1.569, 19.877], [-9.56, -2.692, 19.902], [-4.782, 1.56, 21.144], [-6.897, -2.689, 21.141], [-0.534, -0.555, 21.13], [-2.652, -4.806, 21.156], [-6.374, -6.931, 21.14], [-4.245, -2.684, 21.155], [-10.621, -4.81, 21.132], [-8.491, -0.563, 21.145], [-5.838, -0.566, 21.141], [-7.966, -4.81, 21.148], [-1.596, -2.683, 21.152], [-3.716, -6.933, 21.131], [-3.183, -0.555, 22.388], [-5.307, -4.811, 22.397], [-7.434, 1.562, 22.36], [-9.556, -2.683, 22.386], [-5.313, 0.494, 23.635], [-7.433, -3.748, 23.645], [-1.061, -1.62, 23.64], [-3.187, -5.872, 23.649], [-9.559, -5.344, 23.618], [-7.416, -1.104, 23.599], [-5.31, -7.459, 23.616], [-3.183, -3.21, 23.642], [-7.43, -6.41, 23.632], [-5.305, -2.163, 23.626], [-11.686, -4.275, 23.607], [-9.548, -0.023, 23.616]]}}], "notes_on_the_results": {"notes": ["in cells 1 and 2 the two interfaces together are rich in the semiconductor's anions, as the search could choose among a face's endings and add atoms; a real contact with fewer to draw on could have another barrier", "at electron barriers under 0.10 eV the Fermi level is inside r²SCAN's own conduction band, whose electrons may hold the barrier up", "the search could add or remove atoms at the chemical potentials given, as if from a reservoir, and the interface energy includes what that gained; had the two crystals been their only source, with pure elements left over or the alloy's proportions shifted, the same cells would give 1.70 J/m², or less if those elements reacted in turn", "along (001) this ordered alloy is a stack of pure planes, and the search tried only three of each face's four endings, so which parent compound's layer meets the contact, and a surplus of up to a plane, may come from that limit or from only a slight preference"]}, "run_times": ["structure search with the learned potential PET-MAD, 2 runs (182 to 206 atoms): 843 to 942 s each on 16 vCPUs (Intel Xeon).", "r²SCAN relaxation in our DFT code (206 atoms): 189 s on 60 vCPUs (AMD EPYC).", "r²SCAN single point in our DFT code (206 atoms): 637 s on 60 vCPUs (Intel Xeon).", "r²SCAN relaxation in our DFT code (182 atoms): 567 s on 16 vCPUs (AMD EPYC).", "r²SCAN single point in our DFT code (182 atoms): 189 s on 60 vCPUs (AMD EPYC)."]}